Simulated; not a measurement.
{"formula": "Pb4CdTe5", "space_group": "I4/mmm", "property": "band gap", "method": {"name": "HSE06, without phonons or spin–orbit coupling, but for the values that name the coupling", "program": "dft", "known_error": "In our tests on 56 compounds of Tl, Pb or Bi, HSE06 without spin–orbit coupling missed the measured gap by 0.5 eV on average, and was usually too wide."}, "notes": ["HSE06's band edges were sought on its k-mesh, at points where the ground state's bands lie at or near their edges, and where its own levels pointed to a narrower gap. So a place that symmetry doesn't fix is usually taken from those bands, and is only rough.", "The change that spin–orbit coupling makes to the gap is from HSE06 made self-consistent with it.", "The gap with the coupling is the one to compare with measurement.", "In our tests on 16 gaps under 4 eV, HSE06 with the coupling was 0.2 eV narrower than measured on average, and it can be 1 eV narrower in an ionic crystal.", "Coordinates of k are in the reciprocal axes of the conventional cell.", "The remaining notes are on the crystal's structure and ground state.", "The ground state's two gaps alone don't show whether spin–orbit coupling has inverted the bands."], "caution": "Some of these results are doubtful; see the notes after them.", "values": {"band_gap_eV": 0.64, "gap_type": "indirect", "valence_top_at": "near k = (0.19, 0.19, 0)", "conduction_bottom_at": "zone-boundary point k = (0, 0, 1)", "least_direct_gap_eV": 1.33, "least_direct_gap_at": "zone-boundary point k = (0, 0, 1)", "band_gap_with_spin_orbit_eV": 0.36, "least_direct_gap_with_spin_orbit_eV": 0.43}, "structure": {"cell": {"a": 4.549, "c": 31.856}, "sites": [["Pb", "4e", 0, 0, 0.1988], ["Pb", "4e", 0, 0, 0.4022], ["Cd", "2a", 0, 0, 0], ["Te", "2b", 0, 0, 0.5], ["Te", "4e", 0, 0, 0.0937], ["Te", "4e", 0, 0, 0.2994]], "relaxed_in": "r²SCAN+rVV10", "starting_structure": "a calculated one from the Alexandria database"}, "ground_state": {"method": "r²SCAN+rVV10", "program": "dft", "energy_above_hull_meV_per_atom": 39, "band_gap_eV": 0.46, "band_gap_with_spin_orbit_eV": 0.27, "magnetic_order": "none"}, "notes_on_the_results": {"notes": ["In so narrow a gap the coupling may have inverted the bands, which this calculation doesn't check."]}, "run_times": {"this_property": ["HSE06 single point with band energies, 2 runs (10 atoms, bands at 6 k-points): 14 s (25 k-points) and 51 s (49 k-points) on 16 vCPUs (Intel Xeon).", "HSE06+SOC single point with band energies, 5 runs (10 atoms, 49 k-points): from 3.3 min (bands at 3 k-points) to 5.5 min (bands at 14 k-points) on 32 vCPUs (Intel Xeon), summing to 20 min.", "Together these used 11 vCPU-hours."]}}